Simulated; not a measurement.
{"material": "amorphous Zn₄₉In₃₅Ga₁₆ oxide", "nominal_atomic_percent": {"Ga": 7.1, "In": 15.52, "O": 55.65, "Zn": 21.73}, "how_its_cells_were_made": "The learned potential PET-MAD-S 1.6 cooled 6 melts of about 97 atoms (starting temperature 2800 to 3300 K) at 61 to 73 K/ps, with its pressure corrected to DFT's, to 45% of their starting temperature, and then to 300 K in a few ps. VASP, in r²SCAN+rVV10 without spin, then relaxed each glass's atoms and volume at 0 K. Springs kept the hot anions from pairing. So fast a quench leaves more disorder than a real glass has, and the composition may really crystallise or unmix.", "cells": 6, "density": {"method": "The volume that VASP's r²SCAN+rVV10 gave after the learned potential's quench.", "known_error": "It was 4% from the measured density (root mean square) in 45 oxide glasses and dense films.", "g_per_cm3": 6.1}, "thermal_conductivity": {"method": "Calculated by the harmonic theory of Allen and Feldman, in r²SCAN+rVV10 without spin, by our plane-wave PAW DFT code. That relaxed each cell's atoms again at its volume, to 0.003 eV/Å, and found its force constants by perturbation theory, at 500 eV and Γ. They were interpolated to 4×4×4 wavevectors, with the long-ranged forces of the Born charges. A mode's diffusivity sums its couplings to the others by the heat flux, and we gave that sum's delta function a Gaussian's standard deviation of 0.97 to 1 meV, which is four spacings of the lower half of the modes. The modes have Bose–Einstein statistics, and the structure is frozen at every temperature. Anharmonicity, the long free paths of sound waves, any electrons' heat and a film's interfaces are left out.", "known_error": "It usually reads low, and it failed its check on films. For about 55 bulk oxide glasses at room temperature, it gave a median 0.8 of the measured value, and 0.65 to 1.1 for eight in ten. About a quarter of those were measured as diffusivities, which we multiplied by our own heat capacities. For 19 oxide and nitride films the median was 0.8 too, but that range was 0.5 to 1.6, and it predicted the changes between one laboratory's films no better than assuming none. In–Zn and In–Ga–Zn oxides read 0.45 to 0.75, and no oxide of Hf or Zr could be checked. Other temperatures are nearly unchecked, and the cold values can be much lower still, as Si₃N₄'s was at 100 K.", "numerical_tests": "In tests on three to fourteen oxide cells each, other k-points, a higher cutoff or HSE06 moved the value at 300 K by under 2%. Twice the atoms moved Al₂O₃'s by 2%, and SiO₂'s by −1 ± 8%. VASP's force constants, with our own sum, agreed within 3% in two cells.", "cautions": ["Some of these results are doubtful; see the notes after them."], "at_300_k_w_per_m_k": 0.796, "its_standard_error_over_the_cells": 0.01, "by_cell_at_300_k_w_per_m_k": {"1": 0.815, "2": 0.825, "3": 0.801, "4": 0.793, "5": 0.79, "6": 0.753}, "thermal_diffusivity_at_300_k_mm2_per_s": 0.302, "by_temperature_w_per_m_k": {"100 K": 0.465, "150 K": 0.601, "200 K": 0.692, "250 K": 0.754, "300 K": 0.796, "400 K": 0.846, "500 K": 0.873, "600 K": 0.889}, "notes_on_the_results": {"cautions": ["In cells 3 and 5, some interpolated modes away from Γ are imaginary, and are left out."]}}, "minimum_thermal_conductivity": {"method": "Cahill and Pohl's formula, for comparison, with the speeds of sound from Voigt's averages of VASP's r²SCAN+rVV10 elastic constants. For those a learned potential proposed how the ions follow a strain.", "known_error": "For about 75 oxides and nitrides, the value at 300 K was a median 1.0 times the measured one, and 0.7 to 1.6 for eight in ten. Such cells' Young's moduli average about a fifth under the measured ones, so the speeds are probably a tenth low.", "longitudinal_and_transverse_speeds_km_per_s": [5.03, 2.49], "at_300_k_w_per_m_k": 0.93, "at_high_temperature_w_per_m_k": 1.0}, "thermodynamics": {"method": "Our harmonic sums over the same r²SCAN+rVV10 modes of our DFT code, at constant volume.", "known_error": "They weren't checked against measurements. They leave out anharmonicity, expansion, the glass transition and the configurational entropy.", "heat_capacity_j_per_g_k": {"100 K": 0.2, "150 K": 0.286, "200 K": 0.351, "250 K": 0.398, "300 K": 0.432, "400 K": 0.473, "500 K": 0.496, "600 K": 0.509}, "vibrational_entropy_at_300_k_j_per_k_and_mole_of_atoms": 22.5, "zero_point_energy_mev_per_atom": 60.3}, "vibrations": {"method": "Our sums over the same harmonic r²SCAN+rVV10 modes and Allen–Feldman diffusivities of our DFT code, with the cells pooled. A participation ratio is 1 where all atoms share a mode's energy equally.", "known_error": "They weren't checked against measurements. In four cells of various glasses, VASP's wavenumbers agreed within about 5 cm⁻¹ (root mean square). So small a cell describes the lowest band poorly, and overstates a localised mode's participation ratio.", "columns": ["per cent of the modes", "their mean diffusivity in mm²/s", "per cent of the conductivity at 300 K", "their mean participation ratio at Γ", "per cent of the infrared intensity at Γ, by the Born charges of every cell"], "by_wavenumber_per_cm": {"0 to 50": [1.8, 0.869, 6.4, 0.19, 0.3], "50 to 100": [10.3, 0.44, 18.6, 0.31, 1.5], "100 to 150": [13.3, 0.39, 21.0, 0.34, 2.6], "150 to 200": [9.9, 0.366, 14.3, 0.38, 3.8], "200 to 250": [8.6, 0.275, 9.0, 0.39, 5.6], "250 to 300": [7.2, 0.184, 4.8, 0.33, 6.7], "300 to 350": [6.3, 0.193, 4.1, 0.28, 10.5], "350 to 400": [6.2, 0.216, 4.3, 0.24, 16.7], "400 to 450": [6.0, 0.24, 4.3, 0.25, 17.9], "450 to 500": [6.7, 0.242, 4.5, 0.25, 11.1], "500 to 550": [6.5, 0.218, 3.6, 0.25, 8.8], "550 to 600": [6.2, 0.191, 2.7, 0.21, 6.4], "600 to 650": [5.3, 0.148, 1.6, 0.15, 4.1], "650 to 700": [3.8, 0.084, 0.6, 0.09, 2.5], "700 to 750": [1.6, 0.035, 0.1, 0.05, 1.3], "750 to 800": [0.3, 0.006, 0.0, 0.02, 0.2]}}, "dielectric_response": {"method": "Perturbation theory in r²SCAN+rVV10 by our DFT code, on a shifted 2×2×2 mesh, with the ions' part from the harmonic modes at Γ. One soft mode can dominate that part in a cell, so these are medians over every cell.", "known_error": "These weren't themselves checked against measurements. In 356 oxide cells both constants were a median 2% above those of a method in VASP, whose static constant erred by about 25% against measured oxides. That one was 1.6 to 1.8 times too high for five of nine films with much La or Zr, and only 0.4 to 0.6 of the four highest measured constants, those of Nb₂O₅, SrTa₂O₆, LaLuO₃ and a bismuth borate.", "electronic_dielectric_constant": 4.36, "static_dielectric_constant": 15.1, "mean_born_charges_e": {"Ga": 2.91, "In": 3.18, "O": -2.09, "Zn": 2.13}}, "run_times": ["r²SCAN+rVV10 relaxation, perturbation theory with a field and Allen–Feldman sums in our DFT code, 6 runs (97 to 99 atoms): 543 to 729 s each on 16 vCPUs (AMD EPYC)."]}